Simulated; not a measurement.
{"formula": "Ca4Hf4O11", "space_group": "Pm", "property": "surface energy and band edges", "of": {"face": "(1 0 -1)", "terminations": ["O, with 2 O at 0.13 Å, O at 0.29 Å and 4 Hf at 0.54 Å beneath it as cut", "Ca, with Ca at 0.20 Å and 4 O at 0.30 Å beneath it as cut"]}, "method": {"name": "r²SCAN on a slab", "program": "dft"}, "notes": ["The cut breaks 14.1 Ca–O (2.32 to 2.83 Å) and 6.3 Hf–O (2.06 to 2.09 Å) bonds per nm², for the two new faces together.", "The slab's two sides differ, so its energy and stress are their means, and any pair of numbers is in the order of the terminations.", "The slab is bare and stoichiometric. A learned potential (PET-OMat) chose its cut.", "The values leave out spin–orbit coupling."], "caution": "Some of these results are doubtful; see the notes after them.", "structure": {"cell": {"a": 5.575, "b": 7.962, "c": 5.728, "beta": 89.97}, "sites": [["Ca", "1a", 0, 0, 0], ["Ca", "1a", 0.4799, 0, 0.4953], ["Ca", "1b", 0.4967, 0.5, 0.5778], ["Ca", "1b", 0.9656, 0.5, 0.0968], ["Hf", "2c", 0.4896, 0.2503, 0.0442], ["Hf", "2c", 0.989, 0.2503, 0.547], ["O", "1a", 0.5932, 0, 0.0866], ["O", "1a", 0.8892, 0, 0.5868], ["O", "1b", 0.0859, 0.5, 0.5077], ["O", "2c", 0.1902, 0.1968, 0.2475], ["O", "2c", 0.293, 0.1988, 0.7482], ["O", "2c", 0.69, 0.2998, 0.344], ["O", "2c", 0.789, 0.3025, 0.8454]], "relaxed_in": "r²SCAN", "starting_structure": "a calculated one from the Open Quantum Materials Database", "slab": {"atoms": 95, "thickness_A": 20.0, "surface_cell": {"a": 7.96, "b": 8.0, "gamma": 90.0}}}, "values": {"mean_surface_energy_J_per_m2": null, "ionisation_energy_eV": null, "electron_affinity_eV": null}, "ground_state": {"method": "r²SCAN", "program": "dft", "energy_above_hull_meV_per_atom": 68, "magnetic_order": "none"}, "notes_on_the_results": {"notes": ["Those differ slightly, which adds to the error of any difference between the runs, and can by itself fail a check.", "As cut, the slab has an electric field inside, from a polar cut or from charge that passes between its sides, and it wasn't relaxed. Another termination of this face needn't have one. Such a field tilts a slab's levels, and makes its energy depend on its thickness. So its figures are unreliable, and none is given as a value.", "The remaining notes are on the crystal's structure and ground state.", "At its size, the gap in r²SCAN is typically 20 to 40% too narrow, by our tests, and can be under half the real one."], "on_the_method": {"known_error": "None applies, since it gives no value."}}, "run_times": {"this_property": ["The learned potential PET-OMat, first guess at the structure, which DFT may not use (19 atoms): 12 s on 4 vCPUs (AMD EPYC).", "The learned potential PET-OMat, screening and relaxations of candidate slabs, 5 runs (at most 128 atoms): from 2.7 min (1 face) to 13 min (13 faces) on 16 vCPUs (AMD EPYC), summing to 28 min.", "r²SCAN single point, 26 runs: from 15 s (19 atoms, 140 k-points) to 6.2 min (114 atoms, 35 k-points, cell with vacuum) on 16 vCPUs (AMD EPYC), summing to 56 min.", "r²SCAN single point, 7 runs: from 32 s (19 atoms, 150 k-points) to 5.5 min (76 atoms, 16 k-points, cell with vacuum) on 4 vCPUs, summing to 20 min.", "r²SCAN relaxation in a fixed cell (38 atoms, 16 k-points, cell with vacuum, 7 steps): 4.7 min on 4 vCPUs (Intel Xeon Platinum 8124M).", "r²SCAN relaxation in a fixed cell, 3 runs (cell with vacuum): from 73 s (76 atoms, 9 k-points, 10 steps) to 3.0 min (114 atoms, 9 k-points, 8 steps) on 16 vCPUs, summing to 5.5 min.", "r²SCAN single point with band energies, 2 runs (cell with vacuum): 2.6 min (57 atoms, 30 k-points, bands at 38 k-points) and 6.0 min (114 atoms, 16 k-points, bands at 20 k-points) on 16 vCPUs (AMD EPYC).", "r²SCAN single point with band energies, 2 runs (19 atoms, bands at 1 k-point): 23 s (64 k-points) and 27 s (84 k-points) on 4 vCPUs (AMD EPYC).", "HSE06 single point (19 atoms, 64 k-points): 50 s on 16 vCPUs (AMD EPYC).", "HSE06 single point, 2 runs (9 k-points, cell with vacuum): 82 s (38 atoms) and 9.1 min (76 atoms) on 16 vCPUs (AMD EPYC).", "r²SCAN single point, 2 runs (95 atoms, cell with vacuum): 7.6 min (16 k-points) and 18 min (49 k-points) on 16 vCPUs (AMD EPYC).", "Together these used 38 vCPU-hours.", "These runs were for 10 cuts of its faces together."]}}